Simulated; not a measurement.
{"formula": "Sc7Bi", "space_group": "Fm-3m", "property": "orbital make-up of the electronic states", "method": {"name": "r²SCAN, with Löwdin's projections of the states", "program": "our DFT code", "known_error": "In our tests on 61 crystals, our DFT code and VASP agreed within 0.05 eV on a centre and 1 point on a share nine times in ten, but another choice of orbitals often changes a share by 10 to 60% of itself, and typically moves a centre by 0.1 eV, or by 0.3 for an early metal's d and 0.7 for a metal's p."}, "notes": ["Our DFT code projects the states on free atoms' orbitals, made orthogonal by Löwdin's method, and our own script averages over energy, so counts and shares are approximate.", "A shell's centre is the mean energy of the middle 80% of its filled states, over all its element's atoms, and its marks are the means around their 10% and 90% points. Its count includes its share of the bonds, so a formally empty shell has one too.", "Energies are from the Fermi level, and states are counted down to −17 eV. A shell may have gaps between its marks, so its centre is a mean and needn't be a level. Weight in a distant band can pull a mark far out, and the centre too.", "Densities of states are of both spins, and are converged to about 5%, except beside narrow peaks and in dips. Those at the Fermi level are averaged over about 0.1 eV, so beside a steep edge they take in its tail.", "The rest of the states lies in shells that aren't named, such as most elements' outer s, or in no orbital, as between the atoms. Most metals' empty p shells aren't projected on, so their neighbours' counts and shares take in part of that weight.", "The d shell of Sc is wide enough to take in part of the neighbours' states, so its weight in the filled states and at the Fermi level can be too high.", "These states are calculated without spin–orbit coupling, which would split Bi 6p.", "The remaining notes are on the crystal's structure and ground state.", "r²SCAN can give a metal moments that are too large, or that the real one lacks, and can choose the wrong order."], "caution": "The crystal's structure or ground state is in some doubt; see the notes after the results.", "structure": {"cell": {"a": 9.231}, "sites": [["Sc", "4a", 0, 0, 0], ["Sc", "24d", 0, 0.25, 0.25], ["Bi", "4b", 0.5, 0.5, 0.5]], "relaxed_in": "r²SCAN", "starting_structure": "a calculated one from the Alexandria database"}, "values": {"filled_shells": {"Sc 3d": {"electrons_per_atom": 1.9, "centre_eV": -0.93, "lower_mark_eV": -2.7, "upper_mark_eV": -0.2}, "Bi 6s": {"electrons_per_atom": 1.7, "centre_eV": -11.54, "lower_mark_eV": -11.7, "upper_mark_eV": -9.7}, "Bi 6p": {"electrons_per_atom": 3.9, "centre_eV": -3.37, "lower_mark_eV": -4.6, "upper_mark_eV": -1.5}}, "states_at_the_fermi_level_per_eV_per_atom": 1.02, "mean_states_per_eV_per_atom_in_ranges_from_the_fermi_level": {"−1.5 to 0 eV": 1.04, "−0.3 to 0 eV": 0.92, "0 to 0.3 eV": 1.12, "0 to 1.5 eV": 1.32}, "shares_at_the_fermi_level_percent": {"Sc 3d": 87, "Bi 6p": 1, "the rest": 12}, "states_at_the_fermi_level_per_eV_per_atom_of_its_element": {"Sc 3d": 1.01, "Bi 6s": 0.003, "Bi 6p": 0.075}}, "ground_state": {"method": "r²SCAN", "program": "our DFT code", "energy_above_hull_meV_per_atom": 107, "magnetic_order": "ferromagnetic", "kind_of_order_is_decided_in_this_method": false}, "notes_on_the_results": {"notes": ["Within 1.5 eV of the Fermi level the density of states, per eV and atom and averaged over about 0.1 eV, is highest (1.97) at +0.50 eV. It stays above half of that from −0.08 to +1.23 eV. Within 1.5 eV of the Fermi level it is lowest (0.53) at −1.30 eV.", "The remaining notes are on the crystal's structure and ground state.", "The magnetic order is undecided, since the lowest states are too close to rank with confidence."]}, "run_times": {"this_property": ["Our DFT code, r²SCAN single point with density of states (8 atoms, 7×7×7 k-mesh, 13×13×13 k-mesh for the density of states, spin-polarised): 15 s on 16 vCPUs (Intel Xeon)."]}}